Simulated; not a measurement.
{"formula": "C14H14N12O6Zn", "space_group": "P-1", "property": "point defect", "of": {"defect": "N vacancy", "site": ["N", "2i", 0.0029, 0.0973, 0.245]}, "method": {"name": "r²SCAN+rVV10 supercell at one k-point, searched from several starting structures in PBEsol, corrected for its size, and set against HSE06's band edges", "program": "VASP 6.6.1, with our DFT code for the band edges and the permittivity, and pydefect 0.10.1 for the correction", "known_error": "Seven anion vacancies' levels were 0.6 eV from measured ones on average; formation energies were 0.5 eV off for Schottky and Frenkel pairs, nearly all in halides, and a like calculation of neutral oxygen vacancies was 0.8 eV off."}, "notes": ["The remaining notes are on the crystal's structure and ground state.", "The gap in r²SCAN+rVV10 is typically 20 to 30% too narrow, by our tests."], "caution": "Some of these results are doubtful; see the notes after them.", "values": {"host_band_gap_eV": 4.14, "stable_charges": [0, -1], "further_charges_may_be_stable": true, "transition_levels": [{"charges": "0/-1", "above_valence_band_eV": 2.81, "below_conduction_band_eV": 1.33}], "formation_energy_with_fermi_level_at_valence_band_top_eV": {"+1": 2.29, "0": 1.36, "-1": 4.17}, "formation_energy_with_fermi_level_in_mid_gap_eV": 1.36, "growth_for_these_energies": {"chemical_potentials_from_elements_at_0_K_eV": {"N": 0.0}, "in_equilibrium_with": ["the phases into which the crystal would decompose, in its place", "elemental C", "solid C₃H₆N₆"]}, "unpaired_electrons": {"0": 1, "-1": 0}, "capture_of_a_carrier": {"charge_before": -1, "captures": "hole", "zero_phonon_line_eV": 2.81, "relaxation_energy_eV": 0.41, "mean_phonon_energy_meV": 127, "huang_rhys_factor": null, "classical_barrier_to_nonradiative_capture_eV": 3.48, "emission_peak_if_radiative_eV": 2.4, "emission_width_at_300_K_eV": 0.54}}, "structure": {"cell": {"a": 7.336, "b": 7.934, "c": 8.598, "alpha": 90.79, "beta": 95.72, "gamma": 115.65}, "sites": [["Zn", "1a", 0, 0, 0], ["C", "2i", 0.1553, 0.2563, 0.4936], ["C", "2i", 0.1636, 0.8841, 0.7275], ["C", "2i", 0.1699, 0.7959, 0.5887], ["C", "2i", 0.1616, 0.164, 0.3561], ["C", "2i", 0.1993, 0.5989, 0.1982], ["C", "2i", 0.2153, 0.7873, 0.1438], ["C", "2i", 0.3308, 0.3354, 0.6133], ["O", "2i", 0.0553, 0.7741, 0.0635], ["O", "2i", 0.3107, 0.1684, 0.0032], ["O", "2i", 0.3739, 0.9328, 0.1838], ["N", "2i", 0.0106, 0.723, 0.4793], ["N", "2i", 0.0029, 0.0973, 0.245], ["N", "2i", 0.3517, 0.4566, 0.7333], ["N", "2i", 0.3931, 0.6037, 0.2583], ["N", "2i", 0.4735, 0.5074, 0.1868], ["N", "2i", 0.491, 0.2967, 0.6158], ["H", "2i", 0.0993, 0.5625, 0.2908], ["H", "2i", 0.1335, 0.4911, 0.1021], ["H", "2i", 0.2944, 0.9428, 0.8153], ["H", "2i", 0.2948, 0.1446, 0.3349], ["H", "2i", 0.3067, 0.7837, 0.5658], ["H", "2i", 0.359, 0.2957, 1.0497], ["H", "2i", 0.3649, 0.1005, 0.0764]], "relaxed_in": "r²SCAN+rVV10", "starting_structure": "a measured one from the Crystallography Open Database"}, "ground_state": {"method": "r²SCAN+rVV10", "program": "our DFT code", "energy_above_hull_meV_per_atom": 254, "magnetic_order": "none"}, "notes_on_the_results": {"notes": ["Charges from +3 to −1 were calculated, in a supercell of 141 atoms whose images lie 11.2 Å apart. There, at one mean-value k-point, away from Γ, VASP relaxed 16 defect structures with PBEsol, and then, with r²SCAN+rVV10, the best at each charge that the defect held. A relaxation stops, often at its first step in the second functional, once it is predicted to gain under 4 meV more in the first or 8 meV in the second, and that gain is counted. One that runs out of steps may have up to 50 meV left. The size correction (after Kumagai and Oba) uses a static permittivity of 3.0 to 4.7 by axis. Of two sites it is on the one that is lowest at a charge of +1, by 1.52 eV in PBEsol. Its other charges were started only there, and on another site its levels may differ. Of the six sites that N has, only three were calculated.", "Aligned by the mean electrostatic potential, HSE06's valence-band top lies 0.68 eV below r²SCAN+rVV10's, and its conduction-band bottom 0.49 eV above r²SCAN+rVV10's, whose gap is 2.98 eV with the supercell's settings. Unless it is said below, a deep level stays put while those edges move, so its depth changes by that edge's shift.", "At a charge of 0, with one unpaired electron and 65% of the atoms' spin on two C and one N, one H atom nearby moves 1.2 Å towards the site, and then has 1 C at 1.08 Å, and two C have formed a bond of 1.36 Å. At a charge of −1, one H atom nearby moves 1.1 Å towards the site, and then has 1 C at 1.08 Å, and two C have formed a bond of 1.41 Å.", "By these energies the crystal can't form from H₂, N₂ and O₂ at 1000 K and 1 bar (−0.71 eV for H, −1.03 eV for N and −1.10 eV for O), so, of the growths that its competing phases allow, the one that needs the least of those gases is taken, whether or not it is the best. These energies put the crystal 250 meV per atom above its competing phases of other formulas, so it is taken as level with them, which narrows the chemical potentials' range or fixes them.", "At a charge of −1 the defect can capture a hole from the valence-band top, which frees 2.81 eV. The atoms then move, by 1.7 amu^½ Å in mass-weighted distance, and give 0.41 eV to phonons, so the emission peaks at 2.40 eV. Of that relaxation, 0.16 eV is the correction for the cell's size, mostly for the ions' polarisation beyond it. The motion and its forces are only those within the cell. By the forces that set off that motion, the phonons' mean energy is 127 meV, and so the Huang–Rhys factor is 3.2. That makes the band 0.54 eV wide at half its height in the cold, and 0.54 eV at 300 K. The two states' parabolas cross 3.5 eV up, which is the classical barrier to capture without light. Any error in HSE06's gap passes into these energies. Stiff modes rule the phonons' mean energy, and far softer ones the atoms' motion, so that Huang–Rhys factor can't be trusted. The hole is taken from its band's edge, though by this method it first traps itself in this crystal, by 0.51 eV, which would lower the zero-phonon line by as much. In our tests in GaN, this method's emission peaks were 0.15 to 0.9 eV too low.", "It didn't settle on every site, so a lower one may have been missed.", "The charge +1 would be stable if its energy weren't taken to move with the valence-band top from r²SCAN to HSE06. In our runs HSE06 gave about two thirds of such defects a positive charge, so any level near that band may be wrong, and +1 may be stable.", "No growth is in equilibrium with so unstable a crystal. Its own atoms' chemical potentials are on average 0.25 eV higher than those that are used, and one element's may be many times that, which would shift the formation energies, but not the levels.", "At a charge of +1, where it isn't stable, the last carriers may be the band's own, which only so small a cell holds near the defect. Only the nearest neighbours are listed, so longer bonds may be left out. HSE06 often makes so wide a gap too narrow, by a few tenths of an eV or, in the widest, by over 2 eV, so levels may lie further from one edge or both than is given, and one just inside the true gap may be missed. The edges' error also passes into the formation energies of charged states, and of those with a shallow or localised carrier.", "The remaining notes are on the crystal's structure and ground state.", "Its volume ends 7% smaller than in the measured structure from which it began. The calculation leaves out thermal and zero-point expansion."]}, "run_times": {"this_property": ["Our DFT code, r²SCAN single point, 2 runs (47 atoms): 8 s (3×3×3 k-mesh) and 25 s (100 k-points) on 16 vCPUs (AMD EPYC).", "Our DFT code, r²SCAN single point with band energies, 3 runs (47 atoms, 3×3×3 k-mesh): from 10 s (bands at 15 k-points) to 32 s (bands at 108 k-points) on 16 vCPUs (AMD EPYC), summing to 63 s.", "Our DFT code, HSE06 single point with band energies (47 atoms, 18 k-points, bands at 4 k-points): 4.7 min on 16 vCPUs (Intel Xeon).", "Our DFT code, r²SCAN single point with band energies (47 atoms, 48 k-points, bands at 4 k-points): 6 s on 16 vCPUs (AMD EPYC).", "Our DFT code, r²SCAN DFPT Γ-point phonons, permittivity and Born charges with their ground state (47 atoms, 3×3×3 k-mesh, further k-points of its own for the field's response): 2.8 min on 16 vCPUs (Intel Xeon).", "pydefect, finite-size charge corrections, 15 runs: 2 to 3 s each on 4 vCPUs, summing to 36 s.", "Its runs, timed or not, include those on the perfect crystal, and any on an element, but not those behind its hull of competing phases."]}}